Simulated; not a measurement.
{"formula": "Ta2RhIrSn2", "space_group": "Pm", "property": "elastic stiffness", "method": {"name": "r²SCAN, from the stresses under strains of about 1% with the atoms relaxed, at 0 K", "program": "dft", "known_error": "In our tests of r²SCAN on semiconductors and insulators without moments, the bulk modulus was typically 6% from the measured one (167 crystals), and the shear modulus 4%, mostly too high (57)."}, "notes": ["The constants are the independent ones, in Voigt's notation, with x along a and y in the plane of a and b.", "The first three moduli are a polycrystal's, as Hill's means of Reuss's and Voigt's bounds, and they give the sound speeds and the Debye temperature. The hydrostatic bulk modulus is a single crystal's, in the limit of zero pressure. The minimum conductivity is Cahill's estimate of what vibrations alone would carry in the same solid fully disordered, at high temperature, and isn't the crystal's.", "An elastically stable crystal can still have unstable vibrations.", "The values leave out spin–orbit coupling.", "The remaining notes are on the crystal's structure and ground state.", "In an intermetallic compound, boride, carbide or silicide of a transition metal, the gap in r²SCAN can be too wide as well as too narrow."], "structure": {"cell": {"a": 7.563, "b": 4.367, "c": 14.48, "beta": 100.03}, "sites": [["Ta", "1a", 0, 0, 0], ["Ta", "1a", 0.2492, 0, 0.7493], ["Ta", "1a", 0.4987, 0, 0.4987], ["Ta", "1a", 0.7495, 0, 0.2492], ["Ta", "1b", 0.0013, 0.5, 0.4998], ["Ta", "1b", 0.2507, 0.5, 0.2499], ["Ta", "1b", 0.5007, 0.5, 1], ["Ta", "1b", 0.7512, 0.5, 0.7497], ["Rh", "1a", 0.0626, 0, 0.1875], ["Rh", "1a", 0.5628, 0, 0.6868], ["Rh", "1a", 0.8124, 0, 0.4366], ["Rh", "1b", 0.563, 0.5, 0.1875], ["Ir", "1a", 0.3128, 0, 0.9373], ["Ir", "1b", 0.0624, 0.5, 0.6868], ["Ir", "1b", 0.3124, 0.5, 0.4366], ["Ir", "1b", 0.8128, 0.5, 0.9373], ["Sn", "1a", 0.1213, 0, 0.3734], ["Sn", "1a", 0.3756, 0, 0.1264], ["Sn", "1a", 0.6244, 0, 0.873], ["Sn", "1a", 0.8712, 0, 0.6229], ["Sn", "1b", 0.1256, 0.5, 0.8748], ["Sn", "1b", 0.3788, 0.5, 0.6255], ["Sn", "1b", 0.6283, 0.5, 0.3742], ["Sn", "1b", 0.876, 0.5, 0.1265]], "relaxed_in": "r²SCAN", "starting_structure": "a calculated one from the Open Quantum Materials Database"}, "values": {"bulk_modulus_GPa": 189, "shear_modulus_GPa": 79.8, "young_modulus_GPa": 210, "poisson_ratio": 0.31, "elastically_stable": true, "elastic_constants_GPa": {"C11": 298, "C12": 136, "C13": 132, "C22": 299, "C23": 131, "C33": 303, "C44": 76.2, "C55": 76.3, "C66": 80.9, "C15": -6.6, "C25": 6.6, "C35": 0.0, "C46": 6.6}, "density_g_per_cm3": 12.6, "hydrostatic_bulk_modulus_GPa": 189, "bulk_modulus_bounds_GPa": [189, 189], "shear_modulus_bounds_GPa": [79.5, 80.1], "universal_anisotropy_index": 0.04, "bulk_over_shear_modulus": 2.37, "young_moduli_along_x_y_z_GPa": [214, 215, 224], "linear_compressibilities_along_x_y_z_per_TPa": [1.76, 1.77, 1.77], "longitudinal_sound_speed_km_per_s": 4.84, "transverse_sound_speed_km_per_s": 2.51, "mean_sound_speed_km_per_s": 2.81, "debye_temperature_K": 311, "minimum_lattice_thermal_conductivity_W_per_m_K": 0.75}, "ground_state": {"method": "r²SCAN", "program": "dft", "energy_above_hull_meV_per_atom": 0, "magnetic_order": "none"}, "run_times": {"this_property": ["r²SCAN relaxation in a fixed cell for the elastic constants, 8 runs (24 atoms, 40 k-points): from 30 s (4 steps) to 1.8 min (5 steps) on 16 vCPUs, summing to 8.6 min."]}}